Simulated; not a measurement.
{"series": "A molecule breaks one of a surface atom's bonds (the etchant: HF; the proton's relay: none; the surface: Si(100)-(2×1), with one H on each dimer atom; the site: 1; the bond: to *SiH (a dimer bond); the atom's end groups: F; the atom's bonds to the solid: 3)", "what_changes": "the dopant", "about": "These values are gathered from the members' own records, and the series may have further members that aren't given here. A pair of members is compared in the methods that have both. The methods disagree on it if two put it in opposite orders, each by more than any stated margin, and it's otherwise too close to tell if one is within that margin. Signs are counted likewise. A percentage is null where the mean size is within the margin. Agreement between methods doesn't show that they're right.", "quantities": [{"quantity": "the barrier from the lowest earlier minimum on the surface to the saddle, in eV", "methods_and_checks": ["Plane-wave PAW DFT on slabs in VASP 6.6.1, with no zero-point terms. A learned potential proposed the structures, r²SCAN+rVV10 converged them, and any other method is a single point on those. Where 17 saddles from the same search were set against experiments, mostly for small molecules on silicon and metals, r²SCAN+rVV10's energy from the gas was off by 0.38 eV on average (70% of their mean size), and too low in 16. Against seven measured activation energies of eliminations from silanes, halodisilanes and germanes in the gas, r²SCAN+rVV10 with zero-point terms was off by 0.18 eV on average (8%), and missed our mark on the changes between like reactions (0.28 eV off, or about 100% of their mean size). On those molecules ωB97M-V (7%) and CCSD(T) (5%) met our marks. The highest step of one atom's removal didn't predict the measured activation energies of eight whole etches of Si and SiO₂, and missed our mark. Three of those, all by halogens or their atoms, had a stage for which no path to a stable product was found, and the other five were off by 0.8 eV on average (about 80%). These checks, and any counts of repeated searches, are from calculations in our DFT code, another code. The quickest 26 of 28 steps that were searched afresh in both codes had the same sort of outcome, though in one a search found only a part of the path. Their r²SCAN+rVV10 barriers and other energies differed by a mean 0.018 eV (under 2%), and by at most 0.05 eV but for two reaction energies (0.13 and 0.28 eV), whose searches probably found different products. The other 2 weren't compared. RPBE has no dispersion term, so can put a state that dispersion binds, as it does a large adsorbed molecule, far too high. The methods' agreement is therefore also counted without it. One dopant atom in so small a slab is very heavy doping (about 2% of its Si atoms), with no depletion layer. Where its carrier leaves the band for the reacting site, the k-mesh is coarse: in our DFT code a finer one lowered two such barriers on B-doped Si by 0.09 eV (6%). "], "members": [{"member": "As", "note": "Its own record lists a doubt.", "r²SCAN+rVV10": 1.49, "HSE06-D3(BJ)": 1.59, "rev-vdW-DF2": 1.43, "RPBE": 1.52}, {"member": "P", "note": "Its own record lists a doubt.", "r²SCAN+rVV10": 1.47, "HSE06-D3(BJ)": 1.59, "rev-vdW-DF2": 1.41, "RPBE": 1.5}], "agreement": {"margin": 0.03, "all methods but RPBE": {"on_each_member's_sign": {"agree": 2, "disagree": 0}, "on_each_pair's_order": {"agree": 0, "disagree": 0, "too_close_to_tell": 1}}, "all methods": {"on_each_member's_sign": {"agree": 2, "disagree": 0}, "on_each_pair's_order": {"agree": 0, "disagree": 0, "too_close_to_tell": 1}}, "HSE06-D3(BJ) against r²SCAN+rVV10": {"on_each_member's_sign": {"agree": 2, "disagree": 0}, "on_each_pair's_order": {"agree": 0, "disagree": 0, "too_close_to_tell": 1}, "mean_difference": 0.11, "mean_absolute_difference_as_percent_of_the_mean_size": 7.4, "mean_absolute_difference_in_changes_between_members_as_percent_of_their_mean_size": null}, "rev-vdW-DF2 against r²SCAN+rVV10": {"on_each_member's_sign": {"agree": 2, "disagree": 0}, "on_each_pair's_order": {"agree": 0, "disagree": 0, "too_close_to_tell": 1}, "mean_difference": -0.06, "mean_absolute_difference_as_percent_of_the_mean_size": 4.1, "mean_absolute_difference_in_changes_between_members_as_percent_of_their_mean_size": null}, "RPBE against r²SCAN+rVV10": {"on_each_member's_sign": {"agree": 2, "disagree": 0}, "on_each_pair's_order": {"agree": 0, "disagree": 0, "too_close_to_tell": 1}, "mean_difference": 0.03, "mean_absolute_difference_as_percent_of_the_mean_size": 2.0, "mean_absolute_difference_in_changes_between_members_as_percent_of_their_mean_size": null}}}, {"quantity": "the largest rise on the whole way from the reactants to the products, any desorption included, in eV", "methods_and_checks": ["Plane-wave PAW DFT on slabs in VASP 6.6.1, with no zero-point terms. A learned potential proposed the structures, r²SCAN+rVV10 converged them, and any other method is a single point on those. Where 17 saddles from the same search were set against experiments, mostly for small molecules on silicon and metals, r²SCAN+rVV10's energy from the gas was off by 0.38 eV on average (70% of their mean size), and too low in 16. Against seven measured activation energies of eliminations from silanes, halodisilanes and germanes in the gas, r²SCAN+rVV10 with zero-point terms was off by 0.18 eV on average (8%), and missed our mark on the changes between like reactions (0.28 eV off, or about 100% of their mean size). On those molecules ωB97M-V (7%) and CCSD(T) (5%) met our marks. The highest step of one atom's removal didn't predict the measured activation energies of eight whole etches of Si and SiO₂, and missed our mark. Three of those, all by halogens or their atoms, had a stage for which no path to a stable product was found, and the other five were off by 0.8 eV on average (about 80%). These checks, and any counts of repeated searches, are from calculations in our DFT code, another code. The quickest 26 of 28 steps that were searched afresh in both codes had the same sort of outcome, though in one a search found only a part of the path. Their r²SCAN+rVV10 barriers and other energies differed by a mean 0.018 eV (under 2%), and by at most 0.05 eV but for two reaction energies (0.13 and 0.28 eV), whose searches probably found different products. The other 2 weren't compared. RPBE has no dispersion term, so can put a state that dispersion binds, as it does a large adsorbed molecule, far too high. The methods' agreement is therefore also counted without it. One dopant atom in so small a slab is very heavy doping (about 2% of its Si atoms), with no depletion layer. Where its carrier leaves the band for the reacting site, the k-mesh is coarse: in our DFT code a finer one lowered two such barriers on B-doped Si by 0.09 eV (6%). "], "members": [{"member": "As", "note": "Its own record lists a doubt.", "r²SCAN+rVV10": 1.49, "HSE06-D3(BJ)": 1.59, "rev-vdW-DF2": 1.43, "RPBE": 1.52}, {"member": "P", "note": "Its own record lists a doubt.", "r²SCAN+rVV10": 1.47, "HSE06-D3(BJ)": 1.59, "rev-vdW-DF2": 1.41, "RPBE": 1.5}], "agreement": {"margin": 0.03, "all methods but RPBE": {"on_each_member's_sign": {"agree": 2, "disagree": 0}, "on_each_pair's_order": {"agree": 0, "disagree": 0, "too_close_to_tell": 1}}, "all methods": {"on_each_member's_sign": {"agree": 2, "disagree": 0}, "on_each_pair's_order": {"agree": 0, "disagree": 0, "too_close_to_tell": 1}}, "HSE06-D3(BJ) against r²SCAN+rVV10": {"on_each_member's_sign": {"agree": 2, "disagree": 0}, "on_each_pair's_order": {"agree": 0, "disagree": 0, "too_close_to_tell": 1}, "mean_difference": 0.11, "mean_absolute_difference_as_percent_of_the_mean_size": 7.4, "mean_absolute_difference_in_changes_between_members_as_percent_of_their_mean_size": null}, "rev-vdW-DF2 against r²SCAN+rVV10": {"on_each_member's_sign": {"agree": 2, "disagree": 0}, "on_each_pair's_order": {"agree": 0, "disagree": 0, "too_close_to_tell": 1}, "mean_difference": -0.06, "mean_absolute_difference_as_percent_of_the_mean_size": 4.1, "mean_absolute_difference_in_changes_between_members_as_percent_of_their_mean_size": null}, "RPBE against r²SCAN+rVV10": {"on_each_member's_sign": {"agree": 2, "disagree": 0}, "on_each_pair's_order": {"agree": 0, "disagree": 0, "too_close_to_tell": 1}, "mean_difference": 0.03, "mean_absolute_difference_as_percent_of_the_mean_size": 2.0, "mean_absolute_difference_in_changes_between_members_as_percent_of_their_mean_size": null}}}, {"quantity": "the saddle's energy from the gas, in eV", "methods_and_checks": ["Plane-wave PAW DFT on slabs in VASP 6.6.1, with no zero-point terms. A learned potential proposed the structures, r²SCAN+rVV10 converged them, and any other method is a single point on those. Where 17 saddles from the same search were set against experiments, mostly for small molecules on silicon and metals, r²SCAN+rVV10's energy from the gas was off by 0.38 eV on average (70% of their mean size), and too low in 16. Against seven measured activation energies of eliminations from silanes, halodisilanes and germanes in the gas, r²SCAN+rVV10 with zero-point terms was off by 0.18 eV on average (8%), and missed our mark on the changes between like reactions (0.28 eV off, or about 100% of their mean size). On those molecules ωB97M-V (7%) and CCSD(T) (5%) met our marks. The highest step of one atom's removal didn't predict the measured activation energies of eight whole etches of Si and SiO₂, and missed our mark. Three of those, all by halogens or their atoms, had a stage for which no path to a stable product was found, and the other five were off by 0.8 eV on average (about 80%). These checks, and any counts of repeated searches, are from calculations in our DFT code, another code. The quickest 26 of 28 steps that were searched afresh in both codes had the same sort of outcome, though in one a search found only a part of the path. Their r²SCAN+rVV10 barriers and other energies differed by a mean 0.018 eV (under 2%), and by at most 0.05 eV but for two reaction energies (0.13 and 0.28 eV), whose searches probably found different products. The other 2 weren't compared. RPBE has no dispersion term, so can put a state that dispersion binds, as it does a large adsorbed molecule, far too high. The methods' agreement is therefore also counted without it. One dopant atom in so small a slab is very heavy doping (about 2% of its Si atoms), with no depletion layer. Where its carrier leaves the band for the reacting site, the k-mesh is coarse: in our DFT code a finer one lowered two such barriers on B-doped Si by 0.09 eV (6%). "], "members": [{"member": "As", "note": "Its own record lists a doubt.", "r²SCAN+rVV10": 1.1, "HSE06-D3(BJ)": 1.26, "rev-vdW-DF2": 1.07, "RPBE": 1.45}, {"member": "P", "note": "Its own record lists a doubt.", "r²SCAN+rVV10": 1.08, "HSE06-D3(BJ)": 1.26, "rev-vdW-DF2": 1.06, "RPBE": 1.44}], "agreement": {"margin": 0.03, "all methods but RPBE": {"on_each_member's_sign": {"agree": 2, "disagree": 0}, "on_each_pair's_order": {"agree": 0, "disagree": 0, "too_close_to_tell": 1}}, "all methods": {"on_each_member's_sign": {"agree": 2, "disagree": 0}, "on_each_pair's_order": {"agree": 0, "disagree": 0, "too_close_to_tell": 1}}, "HSE06-D3(BJ) against r²SCAN+rVV10": {"on_each_member's_sign": {"agree": 2, "disagree": 0}, "on_each_pair's_order": {"agree": 0, "disagree": 0, "too_close_to_tell": 1}, "mean_difference": 0.17, "mean_absolute_difference_as_percent_of_the_mean_size": 15.6, "mean_absolute_difference_in_changes_between_members_as_percent_of_their_mean_size": null}, "rev-vdW-DF2 against r²SCAN+rVV10": {"on_each_member's_sign": {"agree": 2, "disagree": 0}, "on_each_pair's_order": {"agree": 0, "disagree": 0, "too_close_to_tell": 1}, "mean_difference": -0.025, "mean_absolute_difference_as_percent_of_the_mean_size": 2.3, "mean_absolute_difference_in_changes_between_members_as_percent_of_their_mean_size": null}, "RPBE against r²SCAN+rVV10": {"on_each_member's_sign": {"agree": 2, "disagree": 0}, "on_each_pair's_order": {"agree": 0, "disagree": 0, "too_close_to_tell": 1}, "mean_difference": 0.355, "mean_absolute_difference_as_percent_of_the_mean_size": 32.6, "mean_absolute_difference_in_changes_between_members_as_percent_of_their_mean_size": null}}}, {"quantity": "the adsorption energy, in eV", "methods_and_checks": ["Plane-wave PAW DFT on slabs in VASP 6.6.1, with no zero-point terms. A learned potential proposed the structures, r²SCAN+rVV10 converged them, and any other method is a single point on those. Where 17 saddles from the same search were set against experiments, mostly for small molecules on silicon and metals, r²SCAN+rVV10's energy from the gas was off by 0.38 eV on average (70% of their mean size), and too low in 16. Against seven measured activation energies of eliminations from silanes, halodisilanes and germanes in the gas, r²SCAN+rVV10 with zero-point terms was off by 0.18 eV on average (8%), and missed our mark on the changes between like reactions (0.28 eV off, or about 100% of their mean size). On those molecules ωB97M-V (7%) and CCSD(T) (5%) met our marks. The highest step of one atom's removal didn't predict the measured activation energies of eight whole etches of Si and SiO₂, and missed our mark. Three of those, all by halogens or their atoms, had a stage for which no path to a stable product was found, and the other five were off by 0.8 eV on average (about 80%). These checks, and any counts of repeated searches, are from calculations in our DFT code, another code. The quickest 26 of 28 steps that were searched afresh in both codes had the same sort of outcome, though in one a search found only a part of the path. Their r²SCAN+rVV10 barriers and other energies differed by a mean 0.018 eV (under 2%), and by at most 0.05 eV but for two reaction energies (0.13 and 0.28 eV), whose searches probably found different products. The other 2 weren't compared. RPBE has no dispersion term, so can put a state that dispersion binds, as it does a large adsorbed molecule, far too high. The methods' agreement is therefore also counted without it. One dopant atom in so small a slab is very heavy doping (about 2% of its Si atoms), with no depletion layer. Where its carrier leaves the band for the reacting site, the k-mesh is coarse: in our DFT code a finer one lowered two such barriers on B-doped Si by 0.09 eV (6%). "], "members": [{"member": "As", "note": "Its own record lists a doubt.", "r²SCAN+rVV10": -0.39, "HSE06-D3(BJ)": -0.33, "rev-vdW-DF2": -0.36, "RPBE": -0.07}, {"member": "P", "note": "Its own record lists a doubt.", "r²SCAN+rVV10": -0.39, "HSE06-D3(BJ)": -0.33, "rev-vdW-DF2": -0.35, "RPBE": -0.06}], "agreement": {"margin": 0.03, "all methods but RPBE": {"on_each_member's_sign": {"agree": 2, "disagree": 0}, "on_each_pair's_order": {"agree": 0, "disagree": 0, "too_close_to_tell": 1}}, "all methods": {"on_each_member's_sign": {"agree": 2, "disagree": 0}, "on_each_pair's_order": {"agree": 0, "disagree": 0, "too_close_to_tell": 1}}, "HSE06-D3(BJ) against r²SCAN+rVV10": {"on_each_member's_sign": {"agree": 2, "disagree": 0}, "on_each_pair's_order": {"agree": 0, "disagree": 0, "too_close_to_tell": 1}, "mean_difference": 0.06, "mean_absolute_difference_as_percent_of_the_mean_size": 15.4, "mean_absolute_difference_in_changes_between_members_as_percent_of_their_mean_size": null}, "rev-vdW-DF2 against r²SCAN+rVV10": {"on_each_member's_sign": {"agree": 2, "disagree": 0}, "on_each_pair's_order": {"agree": 0, "disagree": 0, "too_close_to_tell": 1}, "mean_difference": 0.035, "mean_absolute_difference_as_percent_of_the_mean_size": 9.0, "mean_absolute_difference_in_changes_between_members_as_percent_of_their_mean_size": null}, "RPBE against r²SCAN+rVV10": {"on_each_member's_sign": {"agree": 2, "disagree": 0}, "on_each_pair's_order": {"agree": 0, "disagree": 0, "too_close_to_tell": 1}, "mean_difference": 0.325, "mean_absolute_difference_as_percent_of_the_mean_size": 83.3, "mean_absolute_difference_in_changes_between_members_as_percent_of_their_mean_size": null}}}, {"quantity": "the reaction energy, in eV", "methods_and_checks": ["Plane-wave PAW DFT on slabs in VASP 6.6.1, with no zero-point terms. A learned potential proposed the structures, r²SCAN+rVV10 converged them, and any other method is a single point on those. Where 17 saddles from the same search were set against experiments, mostly for small molecules on silicon and metals, r²SCAN+rVV10's energy from the gas was off by 0.38 eV on average (70% of their mean size), and too low in 16. Against seven measured activation energies of eliminations from silanes, halodisilanes and germanes in the gas, r²SCAN+rVV10 with zero-point terms was off by 0.18 eV on average (8%), and missed our mark on the changes between like reactions (0.28 eV off, or about 100% of their mean size). On those molecules ωB97M-V (7%) and CCSD(T) (5%) met our marks. The highest step of one atom's removal didn't predict the measured activation energies of eight whole etches of Si and SiO₂, and missed our mark. Three of those, all by halogens or their atoms, had a stage for which no path to a stable product was found, and the other five were off by 0.8 eV on average (about 80%). These checks, and any counts of repeated searches, are from calculations in our DFT code, another code. The quickest 26 of 28 steps that were searched afresh in both codes had the same sort of outcome, though in one a search found only a part of the path. Their r²SCAN+rVV10 barriers and other energies differed by a mean 0.018 eV (under 2%), and by at most 0.05 eV but for two reaction energies (0.13 and 0.28 eV), whose searches probably found different products. The other 2 weren't compared. RPBE has no dispersion term, so can put a state that dispersion binds, as it does a large adsorbed molecule, far too high. The methods' agreement is therefore also counted without it. One dopant atom in so small a slab is very heavy doping (about 2% of its Si atoms), with no depletion layer. Where its carrier leaves the band for the reacting site, the k-mesh is coarse: in our DFT code a finer one lowered two such barriers on B-doped Si by 0.09 eV (6%). "], "members": [{"member": "As", "note": "Its own record lists a doubt.", "r²SCAN+rVV10": -1.45, "HSE06-D3(BJ)": -1.24, "rev-vdW-DF2": -1.29, "RPBE": -0.85}, {"member": "P", "note": "Its own record lists a doubt.", "r²SCAN+rVV10": -1.41, "HSE06-D3(BJ)": -1.2, "rev-vdW-DF2": -1.25, "RPBE": -0.81}], "agreement": {"margin": 0.03, "all methods but RPBE": {"on_each_member's_sign": {"agree": 2, "disagree": 0}, "on_each_pair's_order": {"agree": 1, "disagree": 0}}, "all methods": {"on_each_member's_sign": {"agree": 2, "disagree": 0}, "on_each_pair's_order": {"agree": 1, "disagree": 0}}, "HSE06-D3(BJ) against r²SCAN+rVV10": {"on_each_member's_sign": {"agree": 2, "disagree": 0}, "on_each_pair's_order": {"agree": 1, "disagree": 0}, "mean_difference": 0.21, "mean_absolute_difference_as_percent_of_the_mean_size": 14.7, "mean_absolute_difference_in_changes_between_members_as_percent_of_their_mean_size": 0.0}, "rev-vdW-DF2 against r²SCAN+rVV10": {"on_each_member's_sign": {"agree": 2, "disagree": 0}, "on_each_pair's_order": {"agree": 1, "disagree": 0}, "mean_difference": 0.16, "mean_absolute_difference_as_percent_of_the_mean_size": 11.2, "mean_absolute_difference_in_changes_between_members_as_percent_of_their_mean_size": 0.0}, "RPBE against r²SCAN+rVV10": {"on_each_member's_sign": {"agree": 2, "disagree": 0}, "on_each_pair's_order": {"agree": 1, "disagree": 0}, "mean_difference": 0.6, "mean_absolute_difference_as_percent_of_the_mean_size": 42.0, "mean_absolute_difference_in_changes_between_members_as_percent_of_their_mean_size": 0.0}}}]}